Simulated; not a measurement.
{"formula": "Rb2Hg7", "space_group": "P-3m1", "property": "Bader charges", "method": {"name": "r²SCAN, with Bader's analysis of the density", "program": "our DFT code", "known_error": "In our tests on over 100 crystals, our DFT code's and VASP's mean charges of an element differed by 0.01 e in the median, and by about 0.3 e at most, in perchlorates, where our DFT code's match a calculation with all the electrons."}, "notes": ["A Bader charge is not an oxidation state: in a salt it's usually smaller, and in an alloy it also counts how the atoms share the space.", "Our own script averages the atoms' charges, and gives any maximum of the density on a bond between two like atoms of a non-metal or metalloid to those atoms.", "Electrons between the atoms, as in an electride, count as an atom's unless the density has a maximum there.", "The values leave out spin–orbit coupling."], "values": {"mean_charges_e": {"Rb": 0.76, "Hg": -0.22}, "mean_basin_volumes_Å3": {"Rb": 28.2, "Hg": 32.3}}, "structure": {"cell": {"a": 7.043, "c": 6.574}, "sites": [["Rb", "2d", "1/3", "2/3", 0.155], ["Hg", "1a", 0, 0, 0], ["Hg", "6i", 0.1801, 0.8199, 0.6643]], "relaxed_in": "r²SCAN", "starting_structure": "a calculated one from the Materials Project"}, "ground_state": {"method": "r²SCAN", "program": "our DFT code", "energy_above_hull_meV_per_atom": 0, "magnetic_order": "none"}, "run_times": {"this_property": ["Our DFT code, r²SCAN single point with Bader charges (9 atoms, 384 k-points): 20 s on 4 vCPUs (AMD EPYC)."]}}